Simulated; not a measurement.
{"formula": "PbS3", "space_group": "P2_1/m", "property": "orbital make-up of the electronic states", "method": {"name": "r²SCAN+rVV10, with Löwdin's projections of the states", "program": "our DFT code", "known_error": "In our tests on 61 crystals, our DFT code and VASP agreed within 0.05 eV on a centre and 1 point on a share nine times in ten, but another choice of orbitals often changes a share by 10 to 60% of itself, and typically moves a centre by 0.1 eV, or by 0.3 for an early metal's d and 0.7 for a metal's p."}, "notes": ["Our DFT code projects the states on free atoms' orbitals, made orthogonal by Löwdin's method, and our own script averages over energy, so counts and shares are approximate.", "A shell's centre is the mean energy of the middle 80% of its filled states, over all its element's atoms, and its marks are the means around their 10% and 90% points. Its count includes its share of the bonds, so a formally empty shell has one too.", "Energies are from the valence-band top, and states are counted down to −17 eV. A shell may have gaps between its marks, so its centre is a mean and needn't be a level. Weight in a distant band can pull a mark far out, and the centre too.", "The shares of the highest filled and the lowest empty state are means over any states that are degenerate with them. Those within 0.3 eV can differ, since a flatter band nearby can outweigh that state.", "The rest of the states lies in shells that aren't named, such as most elements' outer s, or in no orbital, as between the atoms.", "These states are calculated without spin–orbit coupling, which would split Pb 6p, and could mix or swap the make-up of the band edges.", "The remaining notes are on the crystal's structure and ground state.", "The ground state's two gaps alone don't show whether spin–orbit coupling has inverted the bands.", "Without spin–orbit coupling, the gap in r²SCAN+rVV10 of a compound of Pb, Bi or Po can be far wider than the real one, as it is in PbTe and Bi₂Te₃."], "values": {"filled_shells": {"Pb 6s": {"electrons_per_atom": 1.9, "centre_eV": -7.15, "lower_mark_eV": -10.1, "upper_mark_eV": -1.9}, "Pb 6p": {"electrons_per_atom": 1.7, "centre_eV": null, "lower_mark_eV": null, "upper_mark_eV": -1.2}, "S 3p": {"electrons_per_atom": 4.2, "centre_eV": -3.53, "lower_mark_eV": -7.4, "upper_mark_eV": -1.2}}, "shares_within_0.3_eV_of_the_valence_band_top_percent": {"S 3p": 81, "Pb 6s": 10, "Pb 6p": 6, "the rest": 3}, "shares_within_0.3_eV_of_the_conduction_band_bottom_percent": {"S 3p": 85, "Pb 6p": 7, "Pb 6s": 2, "the rest": 6}, "shares_of_the_highest_filled_state_percent": {"S 3p": 83, "Pb 6s": 12, "Pb 6p": 3, "the rest": 3}, "shares_of_the_lowest_empty_state_percent": {"S 3p": 78, "Pb 6p": 12, "Pb 6s": 1, "the rest": 9}}, "structure": {"cell": {"a": 5.619, "b": 4.015, "c": 9.341, "beta": 105.21}, "sites": [["Pb", "2e", 0.1986, 0.25, 0.3607], ["S", "2e", 0.3483, 0.25, 0.861], ["S", "2e", 0.6947, 0.25, 0.9429], ["S", "2e", 0.7241, 0.25, 0.4414]], "relaxed_in": "r²SCAN+rVV10", "starting_structure": "a calculated one from the Alexandria database"}, "ground_state": {"method": "r²SCAN+rVV10", "program": "our DFT code", "energy_above_hull_meV_per_atom": 84, "magnetic_order": "none"}, "notes_on_the_results": {"notes": ["Part of Pb 6p lies far down, among the s bands, which pull its lower mark down to −12.3 eV, and can pull its centre too, which comes out at −3.74 eV, so neither is given as a value."]}, "run_times": {"this_property": ["Our DFT code, r²SCAN+rVV10 single point with density of states (8 atoms, 168 k-points, 840-point k-mesh for the density of states): 14 s on 16 vCPUs (AMD EPYC)."]}}